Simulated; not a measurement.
{"formula": "Pt8Al21", "space_group": "I4_1/a", "property": "core-level shift in X-ray photoemission", "of": {"line": "Pt 4f", "reference": "platinum, in space group 225"}, "method": {"name": "r²SCAN without spin–orbit coupling, with a core electron lifted to the Fermi level on one atom in a supercell of 58 atoms, and the valence electrons relaxed (ΔSCF). Our own script subtracts the reference crystal's result", "program": "VASP 6.6.1", "known_error": "In our tests on 43 lines of metals it missed the measured shifts by 0.3 eV on average, and Pd's and Pt's in intermetallics were about 0.6 too high."}, "notes": ["The sites of Pt are numbered as the structure lists them, and a value without a site is the mean over its atoms.", "A positive shift is a higher binding energy than the reference's. The initial-state part is from the level's depth in the ground state, and the screening part is positive where the hole is screened less well than in the reference. Satellites, vibrations and surfaces are left out.", "The level's depth is from the crystal's own cell, and the screening part from two runs of the supercell with the same settings, with the hole and without. There the hole's atom is a species of its own, and the others may have softer PAW files.", "The reference was calculated at its measured structure."], "structure": {"origin_choice": 2, "cell": {"a": 12.962, "c": 10.687}, "sites": [["Pt", "16f", 0.093, 0.119, 0.9704], ["Pt", "16f", 0.0984, 0.4648, 0.6671], ["Al", "4a", 0, 0.25, 0.125], ["Al", "16f", 0.0095, 0.4682, 0.1458], ["Al", "16f", 0.0531, 0.1599, 0.7242], ["Al", "16f", 0.0683, 0.1579, 0.3536], ["Al", "16f", 0.0885, 0.498, 0.4271], ["Al", "16f", 0.2094, 0.0307, 0.1502]], "relaxed_in": "r²SCAN", "starting_structure": "a calculated one from the Materials Project"}, "values": {"binding_energy_from_the_fermi_level_eV": 73.11, "binding_energy_shift_eV": 2.04, "initial_state_part_eV": 1.22, "screening_part_eV": 0.82, "binding_energy_from_the_fermi_level_by_site_eV": {"Pt1": 73.03, "Pt2": 73.2}, "binding_energy_shift_by_site_eV": {"Pt1": 1.96, "Pt2": 2.13}, "initial_state_part_by_site_eV": {"Pt1": 1.15, "Pt2": 1.29}, "screening_part_by_site_eV": {"Pt1": 0.81, "Pt2": 0.84}, "counted_from": "the Fermi level", "reference_counted_from": "the Fermi level"}, "ground_state": {"method": "r²SCAN", "program": "our DFT code", "energy_above_hull_meV_per_atom": 0, "magnetic_order": "none"}, "run_times": {"this_property": ["VASP, r²SCAN ground state with its core levels, 2 runs: 17 s (1 atom, 24×24×24 k-mesh) and 18 min (58 atoms, 96 k-points) on 16 vCPUs.", "VASP, r²SCAN ΔSCF core-level binding energy from a ground state and a core-hole run, 3 runs: from 4.8 min (27 atoms, 4×4×4 k-mesh) to 14 min (58 atoms, 3×3×3 k-mesh) on 16 vCPUs (AMD EPYC), summing to 31 min.", "Together these used 13 vCPU-hours.", "Its runs, timed or not, include those on its reference."]}}